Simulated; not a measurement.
{"formula": "Ba4NpZr3O12", "space_group": "Im-3m", "property": "band gap", "method": {"name": "HSE06, without phonons or spin–orbit coupling", "program": "dft", "known_error": "We have no test on such magnets, and in our tests on four magnetic dioxides of actinides HSE06 missed the measured gap by 0.3 eV on average."}, "notes": ["Spin–orbit coupling, which is left out, splits a partly filled f shell, and may change this gap markedly.", "The remaining notes are on the crystal's structure and ground state.", "A partly filled 5f shell has several states in r²SCAN, and a calculation can end in one that is up to 0.1 eV per atom above the lowest, with another gap and another ranking of the magnetic orders.", "The ground state's moments on neptunium are the spins alone, without the orbital moments that spin–orbit coupling brings. The real moments on neptunium, and their order, may be quite different, or they may vanish.", "r²SCAN puts the filled 5f levels of neptunium too high and the empty ones too low, so the real gap may be much wider than r²SCAN's, as it was by 1.5 to 2 eV in our tests of three dioxides.", "r²SCAN can choose the wrong magnetic order, or give one to a crystal that really has none."], "caution": "The crystal's structure or ground state is in some doubt; see the notes after the results.", "values": {"band_gap_eV": 3.23, "gap_type": null, "least_direct_gap_eV": null, "band_gap_with_spin_orbit_eV": null}, "structure": {"cell": {"a": 8.525}, "sites": [["Ba", "8c", 0.25, 0.25, 0.25], ["Np", "2a", 0, 0, 0], ["Zr", "6b", 0, 0.5, 0.5], ["O", "12d", 0.25, 0, 0.5], ["O", "12e", 0.2577, 0, 0]], "relaxed_in": "r²SCAN", "starting_structure": "a calculated one from the Alexandria database"}, "ground_state": {"method": "r²SCAN", "program": "dft", "energy_above_hull_meV_per_atom": 21, "band_gap_eV": 1.68, "band_gap_with_spin_orbit_eV": 1.48, "magnetic_order": "antiferromagnetic", "kind_of_order_is_decided_in_this_method": false}, "notes_on_the_results": {"notes": ["Whether the gap is direct is left open, since the calculated cell, of 40 atoms, is nearly 8 copies of a smaller one, whose bands it folds together.", "HSE06 with spin–orbit coupling isn't set up here for magnets. The change that the coupling makes in r²SCAN would leave a gap of 3.02 eV, but what it does to this partly filled shell there needn't hold in HSE06.", "The remaining notes are on the crystal's structure and ground state.", "The magnetic order is undecided, since the states that were compared may fill their orbitals differently.", "Against the structure on which the magnetic orders were first compared, the lowest one's relaxation strains the crystal by up to 1.5%.", "The ground state's band edges weren't searched for again with spin–orbit coupling, so its gap with that may be too wide."]}, "run_times": {"this_property": ["HSE06 single point with band energies, with its SCF unconverged, 2 runs (40 atoms, 12 k-points, bands at 6 k-points, spin-polarised): 3.5 to 7.3 min each on 32 vCPUs (Intel Xeon).", "PBEsol+U single point, 2 runs (40 atoms, 4 k-points, spin-polarised): 59 s to 1.8 min each on 4 vCPUs (Intel Xeon).", "PBEsol+U single point (40 atoms, 4 k-points, spin-polarised): 2.2 min on 16 vCPUs (Intel Xeon).", "PBEsol+U search for the lowest filling of the orbitals (40 atoms, 4 k-points, spin-polarised, light settings): 14 min on 4 vCPUs (Intel Xeon).", "HSE06 single point with band energies (40 atoms, 12 k-points, bands at 6 k-points, spin-polarised): 13 min on 32 vCPUs (Intel Xeon).", "Together these used 14 vCPU-hours."]}}